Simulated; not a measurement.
{"series": "NH3* + I* → NH2* + HI* on Mo(321)", "what_changes": "the layer that covers the face", "about": "These values are gathered from the members' own records, and the series may have further members that aren't given here. A pair of members is compared in the methods that have both. The methods disagree on it if two put it in opposite orders, each by more than any stated margin, and it's otherwise too close to tell if one is within that margin. Signs are counted likewise. A percentage is null where the mean size is within the margin. Agreement between methods doesn't show that they're right.", "quantities": [{"quantity": "the top above the reactants, in eV", "methods_and_checks": ["Plane-wave PAW DFT. rev-vdW-DF2 made the structures and vibrations, from starts that learned potentials proposed, and r²SCAN+rVV10, optB88-vdW and RPBE are single points on those structures. optB88-vdW is close kin to rev-vdW-DF2, so their agreement shows little. RPBE has no dispersion, so it binds large fragments too weakly, to the slab and to each other. A star marks what is adsorbed. Energies are electronic, with no zero-point energy unless they say so. PET-MAD ran with D3 dispersion. A covered cell keeps its whole layer, and no barrier to getting through that is counted. Against 15 barriers of small molecules on Ru, Rh, Ir and NiAl, derived from measurements (three are those of functionals that match molecular beams, one of them RPBE), the mean absolute error was 0.41 eV (46% of the mean size) in rev-vdW-DF2, 0.50 (55%) in r²SCAN+rVV10, 0.35 (39%) in optB88-vdW and 0.16 (18%) in RPBE. On average rev-vdW-DF2 put the 7 from the gas 0.56 eV (77%) too low, the 5 splittings on the surface 0.29 eV (31%) too low and the 3 recombinations 0.28 eV (22%) too high. In rev-vdW-DF2, 29 differences between them of over 0.2 eV (0.87 on average) were 58% off, and 86% had the right sign. So rev-vdW-DF2 missed our pass mark (0.2 eV and 25%, with differences under 50% off and 85% right in sign). RPBE met it. Trends between faces are barely tested. No measured case had a halogen, a precursor or a large ligand, or was on Mo or a silicide. That check is of clean faces. Among spectators only two values were checked, water's binding among O on Ru and CO's barrier to burning among O on Rh (with 0.44 of a layer, against the measured 0.5), and the mean absolute error was 0.18 eV (20% of the mean size) in rev-vdW-DF2, 0.33 (37%) in r²SCAN+rVV10, 0.18 (21%) in optB88-vdW and 0.27 (30%) in RPBE. These are too few for a pass."], "members": [{"member": "none", "rev-vdW-DF2": 1.5, "r²SCAN+rVV10": 1.6, "optB88-vdW": 1.46, "RPBE": 1.49}, {"member": "I*, 7 in the cell, or 6.3 a nm²", "note": "Its own record lists doubts.", "rev-vdW-DF2": 1.94, "r²SCAN+rVV10": 2.04, "optB88-vdW": 2.05, "RPBE": 1.81}], "agreement": {"margin": 0.05, "all methods but RPBE": {"on_each_member's_sign": {"agree": 2, "disagree": 0}, "on_each_pair's_order": {"agree": 1, "disagree": 0}}, "all methods": {"on_each_member's_sign": {"agree": 2, "disagree": 0}, "on_each_pair's_order": {"agree": 1, "disagree": 0}}, "r²SCAN+rVV10 against rev-vdW-DF2": {"on_each_member's_sign": {"agree": 2, "disagree": 0}, "on_each_pair's_order": {"agree": 1, "disagree": 0}, "mean_difference": 0.1, "mean_absolute_difference_as_percent_of_the_mean_size": 5.8, "mean_absolute_difference_in_changes_between_members_as_percent_of_their_mean_size": 0.0}, "optB88-vdW against rev-vdW-DF2": {"on_each_member's_sign": {"agree": 2, "disagree": 0}, "on_each_pair's_order": {"agree": 1, "disagree": 0}, "mean_difference": 0.035, "mean_absolute_difference_as_percent_of_the_mean_size": 4.4, "mean_absolute_difference_in_changes_between_members_as_percent_of_their_mean_size": 34.1}, "RPBE against rev-vdW-DF2": {"on_each_member's_sign": {"agree": 2, "disagree": 0}, "on_each_pair's_order": {"agree": 1, "disagree": 0}, "mean_difference": -0.07, "mean_absolute_difference_as_percent_of_the_mean_size": 4.1, "mean_absolute_difference_in_changes_between_members_as_percent_of_their_mean_size": 27.3}}}]}